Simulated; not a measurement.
{"formula": "Zr3O3N2", "space_group": "Cmcm", "property": "point defect", "of": {"defect": "Nb on Zr's site", "site": ["Zr", "8f", 0, 0.1434, 0.5577]}, "method": {"name": "r²SCAN supercell at one k-point, searched from several starting structures in PBEsol, relaxed in VASP, given its energies by single points in our DFT code, corrected for its size, and set against HSE06's band edges", "program": "VASP 6.6.1 for the supercells' structures, with our DFT code for their energies, our DFT code for the band edges and the permittivity, and pydefect 0.10.1 for the correction", "known_error": "Twenty donors' levels were 0.15 eV from measured ones on average, but the seven deeper than 0.1 eV were 0.4 off and the worst 1.4; formation energies were 0.5 eV off for Schottky and Frenkel pairs, nearly all in halides, and a like calculation of neutral oxygen vacancies was 0.8 eV off. All those tests but the oxygen vacancies' had VASP's energies for the supercells, and not our DFT code's. The cells weren't relaxed again in our DFT code, which would usually change the energies only slightly. A capture's relaxation and emission peak are more sensitive to that."}, "notes": ["The remaining notes are on the crystal's structure and ground state.", "The gap in r²SCAN is typically 20 to 30% too narrow, by our tests."], "caution": "Some of these results are doubtful; see the notes after them.", "values": {"host_band_gap_eV": 4.08, "stable_charges": [1, 0, -1, -3], "further_charges_may_be_stable": true, "transition_levels": [{"charges": "+1/0", "above_valence_band_eV": 3.36, "below_conduction_band_eV": 0.72}, {"charges": "0/-1", "above_valence_band_eV": 3.57, "below_conduction_band_eV": 0.51}, {"charges": "-1/-3", "above_valence_band_eV": 4.0, "below_conduction_band_eV": 0.08}], "formation_energy_with_fermi_level_at_valence_band_top_eV": {"+1": -1.7, "0": 1.66, "-1": 5.23, "-2": 9.24, "-3": 13.23}, "formation_energy_with_fermi_level_in_mid_gap_eV": 0.34, "growth_for_these_energies": {"favours_the_defect": "most", "chemical_potentials_from_elements_at_0_K_eV": {"Nb": -1.63, "Zr": -2.9}, "in_equilibrium_with": ["the phases into which the crystal would decompose, in its place", "N₂ gas at 1000 K and 1 bar", "solid ZrO₂ from the Materials Project", "solid Zr₂ON₂ from the Materials Project", "solid NbN from the Materials Project"]}, "unpaired_electrons": {"+1": 0, "0": 1, "-1": 2, "-3": 0}, "capture_of_a_carrier": {"charge_before": 0, "captures": "hole", "zero_phonon_line_eV": 3.36, "relaxation_energy_eV": 0.62, "mean_phonon_energy_meV": 83, "huang_rhys_factor": 7.4, "classical_barrier_to_nonradiative_capture_eV": 3.02, "emission_peak_if_radiative_eV": 2.74, "emission_width_at_300_K_eV": 0.56}}, "structure": {"cell": {"a": 4.048, "b": 10.643, "c": 10.646}, "sites": [["Zr", "4c", 0, 0.1909, 0.25], ["Zr", "8f", 0, 0.1434, 0.5577], ["O", "4c", 0, 0.753, 0.25], ["O", "8f", 0, 0.0436, 0.1156], ["N", "8f", 0, 0.2987, 0.0789]], "relaxed_in": "r²SCAN", "starting_structure": "a calculated one from the Materials Project"}, "ground_state": {"method": "r²SCAN", "program": "our DFT code", "energy_above_hull_meV_per_atom": 7, "magnetic_order": "none"}, "notes_on_the_results": {"notes": ["Charges from +1 to −3 were calculated, in a supercell of 80 atoms whose images lie 10.6 Å apart. There, at one mean-value k-point, away from Γ, VASP relaxed 22 defect structures with PBEsol, and then, with r²SCAN, the best at each charge that the defect held. A relaxation stops, often at its first step in the second functional, once it is predicted to gain under 4 meV more in the first or 8 meV in the second, and that gain is counted. One that runs out of steps may have up to 50 meV left. The size correction (after Kumagai and Oba) uses a static permittivity of 13 to 25 by axis. Of two sites it is on the one that is lowest at a charge of +1, by 0.41 eV in PBEsol. Its other charges were started only there, and on another site its levels may differ.", "Aligned by the mean electrostatic potential, HSE06's valence-band top lies 0.53 eV below r²SCAN's, and its conduction-band bottom 0.30 eV above r²SCAN's, whose gap is 3.25 eV with the supercell's settings. Unless it is said below, a deep level stays put while those edges move, so its depth changes by that edge's shift.", "The formation energies and levels are from single points in our DFT code with r²SCAN, at the same k-point, on the structures that VASP relaxed: the perfect cell's and the defect's at charges of +1, 0, −1, −2 and −3. The elements' energies are our DFT code's too, as the chemical potentials are. The structures, the spins, the orbitals that decide which states count and the relaxation that follows a capture are VASP's. So are r²SCAN's own gap and band edges above.", "The level (−1/−3) takes more than one electron at once, but there the charge −2 lies 0.01 eV higher, so near that a negative U isn't shown.", "At a charge of +1, it has 3 N at 2.03 to 2.08 Å and 3 O at 2.05 to 2.33 Å, where Zr had 3 O at 2.08 to 2.33 Å and 3 N at 2.13 to 2.20 Å. At a charge of 0, with one unpaired electron and 72% of the atoms' spin on one Nb, it has 3 O at 2.04 to 2.39 Å and 3 N at 2.10 to 2.15 Å, where Zr had 3 O at 2.08 to 2.33 Å and 3 N at 2.13 to 2.20 Å. At a charge of −1, with two unpaired electrons and 74% of the atoms' spin on one Nb, it has 3 O at 2.09 to 2.48 Å and 3 N at 2.11 to 2.29 Å, where Zr had 3 O at 2.08 to 2.33 Å and 3 N at 2.13 to 2.20 Å. At a charge of −3, it has 2 O at 2.10 to 2.34 Å and 3 N at 2.12 to 2.45 Å, where Zr had 3 O at 2.08 to 2.33 Å and 3 N at 2.13 to 2.20 Å (of which 1 O is now 2.84 Å away), and lies 0.4 Å off the site.", "These energies put the crystal 7 meV per atom above its competing phases of other formulas, which is within the functional's error, so it is taken as level with them, which narrows the chemical potentials' range or fixes them.", "At a charge of 0 the defect can capture a hole from the valence-band top, which frees 3.36 eV. The atoms then move, by 1.0 amu^½ Å in mass-weighted distance, and give 0.62 eV to phonons, so the emission peaks at 2.74 eV. Of that relaxation, 0.26 eV is the correction for the cell's size, mostly for the ions' polarisation beyond it. The motion and its forces are only those within the cell. By the forces that set off that motion, the phonons' mean energy is 83 meV, and so the Huang–Rhys factor is 7.4. That makes the band 0.54 eV wide at half its height in the cold, and 0.56 eV at 300 K. The two states' parabolas cross 3.0 eV up, which is the classical barrier to capture without light. Any error in HSE06's gap passes into these energies. Stiff modes rule the phonons' mean energy, so the Huang–Rhys factor is a lower bound. This isn't the light of a transition within Nb's own d or f shells, which wasn't calculated. In our tests in GaN, this method's emission peaks were 0.15 to 0.9 eV too low.", "Where Nb has a partly filled d or f shell, its levels are less sure, since r²SCAN misplaces such a shell. That near the conduction-band bottom, and at so high a charge, (−1/−3) may not lie in the gap at all, given the error of the correction for the cell's size.", "N₂ and O₂ are taken as no richer than at 1000 K and 1 bar, and all else is at 0 K. With the Fermi level less than 1.70 eV above the valence-band top its energy is below zero, so it would form until it had pushed the Fermi level back.", "The level (−1/−3) lies inside r²SCAN's own conduction band, and would leave the gap if it moved with that edge to HSE06's. The charge 0 is stable by only 0.10 eV, which is within this method's error, so it may not be stable at all. Each charge's spin was chosen at a k-point that splits degenerate levels, and in PBEsol unless another came close there, so a higher one may be the true one. Only the nearest neighbours are listed, so longer bonds may be left out. HSE06 often makes so wide a gap too narrow, by a few tenths of an eV or, in the widest, by over 2 eV, so levels may lie further from one edge or both than is given, and one just inside the true gap may be missed. The edges' error also passes into the formation energies of charged states, and of those with a shallow or localised carrier.", "Another form of this crystal is 4 meV per atom lower, so this one may be unstable to a distortion that this supercell can't hold."]}, "run_times": {"this_property": ["Our DFT code, r²SCAN single point, 7 runs: from 5 s (16 atoms, 48 k-points) to 2.1 min (80 atoms, 1 k-point, spin-polarised, charged cell) on 4 vCPUs, summing to 8.1 min.", "Our DFT code, HSE06 single point with band energies (16 atoms, 24 k-points, bands at 2 k-points): 43 s on 16 vCPUs (Intel Xeon).", "Our DFT code, r²SCAN single point with band energies (16 atoms, 96 k-points, bands at 4 k-points): 10 s on 4 vCPUs (AMD EPYC 9R45).", "Our DFT code, r²SCAN DFPT Γ-point phonons, permittivity and Born charges with their ground state (16 atoms, 48 k-points, further k-points of its own for the field's response): 45 s on 16 vCPUs (AMD EPYC).", "pydefect, finite-size charge corrections, 25 runs: 2 to 3 s each on 4 vCPUs (Intel Xeon), summing to 59 s.", "Its runs, timed or not, include those on the perfect crystal, and any on an element, but not those behind its hull of competing phases."]}}